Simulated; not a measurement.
{"formula": "Y3MnS6", "space_group": "Cmc2_1", "property": "Bader charges", "method": {"name": "r²SCAN, with Bader's analysis of the density", "program": "our DFT code", "known_error": "In our tests on over 100 crystals, our DFT code's and VASP's mean charges of an element differed by 0.01 e in the median, and by about 0.3 e at most, in perchlorates, where our DFT code's match a calculation with all the electrons."}, "notes": ["Sites are numbered by element in the order of the structure's list, and are given only where an element's atoms differ by 0.05 e or more.", "A Bader charge is not an oxidation state: in a salt it's usually smaller, and in an alloy it also counts how the atoms share the space.", "Our own script averages the atoms' charges, and gives any maximum of the density on a bond between two like atoms of a non-metal or metalloid to those atoms.", "The remaining notes are on the crystal's structure and ground state.", "r²SCAN can choose the wrong magnetic order, or give one to a crystal that really has none."], "caution": "The crystal's structure or ground state is in some doubt; see the notes after the results.", "values": {"mean_charges_e": {"Y": 2.04, "Mn": 1.26, "S": -1.23}, "charges_of_unlike_sites_e": {"S1": -1.23, "S2": -1.31, "S3": -1.32, "S4": -1.11}, "mean_basin_volumes_Å3": {"Y": 14.6, "Mn": 13.0, "S": 28.7}}, "structure": {"cell": {"a": 10.475, "b": 13.359, "c": 6.549}, "sites": [["Y", "4a", 0, 0.0983, 0], ["Y", "8b", 0.1809, 0.4024, 0.0779], ["Mn", "4a", 0, 0.2979, 0.6122], ["S", "4a", 0, 0.2786, 0.2604], ["S", "4a", 0, 0.4611, 0.7644], ["S", "8b", 0.1636, 0.0278, 0.2889], ["S", "8b", 0.1623, 0.233, 0.7971]], "relaxed_in": "r²SCAN", "starting_structure": "a calculated one from the Alexandria database"}, "ground_state": {"method": "r²SCAN", "program": "our DFT code", "energy_above_hull_meV_per_atom": 83, "magnetic_order": "antiferromagnetic"}, "notes_on_the_results": {"notes": ["The remaining notes are on the crystal's structure and ground state.", "Calculated moments can open a gap as narrow as this crystal's in one that is really a metal, as r²SCAN's do in TaSe₂, though a real gap may also be wider."]}, "run_times": {"this_property": ["Our DFT code, r²SCAN single point with Bader charges (40 atoms, 126 k-points, spin-polarised): 12 min on 16 vCPUs (AMD EPYC)."]}}